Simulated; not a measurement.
{"formula": "Ag2TaV2Se6", "space_group": "C2/m", "property": "Bader charges", "method": {"name": "r²SCAN, with Bader's analysis of the density", "program": "our DFT code", "known_error": "In our tests on over 100 crystals, our DFT code's and VASP's mean charges of an element differed by 0.01 e in the median, and by about 0.3 e at most, in perchlorates, where our DFT code's match a calculation with all the electrons."}, "notes": ["A Bader charge is not an oxidation state: in a salt it's usually smaller, and in an alloy it also counts how the atoms share the space.", "Our own script averages the atoms' charges, and gives any maximum of the density on a bond between two like atoms of a non-metal or metalloid to those atoms.", "The values leave out spin–orbit coupling.", "The remaining notes are on the crystal's structure and ground state.", "r²SCAN can choose the wrong magnetic order, or give one to a crystal that really has none."], "caution": "The crystal's structure or ground state is in some doubt; see the notes after the results.", "structure": {"cell": {"a": 6.397, "b": 10.931, "c": 6.726, "beta": 87.66}, "sites": [["Ag", "4g", 0, 0.331, 0], ["Ta", "2c", 0, 0, 0.5], ["V", "4h", 0, 0.3474, 0.5], ["Se", "4i", 0.316, 0, 0.734], ["Se", "8j", 0.1701, 0.167, 0.2808]], "relaxed_in": "r²SCAN", "starting_structure": "a calculated one from the Alexandria database"}, "values": {"mean_charges_e": {"Ag": 0.46, "Ta": 1.94, "V": 1.33, "Se": -0.92}, "mean_basin_volumes_Å3": {"Ag": 19.1, "Ta": 13.3, "V": 11.0, "Se": 26.9}}, "ground_state": {"method": "r²SCAN", "program": "our DFT code", "energy_above_hull_meV_per_atom": 62, "magnetic_order": "antiferromagnetic"}, "notes_on_the_results": {"notes": ["The remaining notes are on the crystal's structure and ground state.", "The crystal's relaxation moved far from the starting structure.", "In its magnetic order, a distortion strains the crystal by up to 0.3% and shifts atoms by up to 0.02 Å, which is averaged out in the structure that is given.", "Without a U, the gap in r²SCAN of a compound with moments on an open d shell can be several times too narrow."]}, "run_times": {"this_property": ["Our DFT code, r²SCAN single point with Bader charges (22 atoms, 96 k-points, spin-polarised): 3.0 min on 16 vCPUs (Intel Xeon)."]}}